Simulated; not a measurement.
{"formula": "C15H13Cl2N3O5Pt", "space_group": "P-1", "property": "orbital make-up of the electronic states", "method": {"name": "r²SCAN+rVV10, with Löwdin's projections of the states", "program": "our DFT code", "known_error": "In our tests on 61 crystals, our DFT code and VASP agreed within 0.05 eV on a centre and 1 point on a share nine times in ten, but another choice of orbitals often changes a share by 10 to 60% of itself, and typically moves a centre by 0.1 eV, or by 0.3 for an early metal's d and 0.7 for a metal's p."}, "notes": ["Our DFT code projects the states on free atoms' orbitals, made orthogonal by Löwdin's method, and our own script averages over energy, so counts and shares are approximate.", "A shell's centre is the mean energy of the middle 80% of its filled states, over all its element's atoms, and its marks are the means around their 10% and 90% points. Its count includes its share of the bonds, so a formally empty shell has one too.", "Energies are from the valence-band top, and states are counted down to −12 eV. A shell may have gaps between its marks, so its centre is a mean and needn't be a level. Weight in a distant band can pull a mark far out, and the centre too.", "The shares of the highest filled and the lowest empty state are means over any states that are degenerate with them. Those within 0.3 eV can differ, since a flatter band nearby can outweigh that state.", "The rest of the states lies in shells that aren't named, such as most elements' outer s, or in no orbital, as between the atoms. Most metals' empty p shells aren't projected on, so their neighbours' counts and shares take in part of that weight.", "These states are calculated without spin–orbit coupling, which would split Pt 5d."], "caution": "Some of these results are doubtful; see the notes after them.", "structure": {"cell": {"a": 6.49, "b": 10.146, "c": 13.197, "alpha": 104.64, "beta": 103.81, "gamma": 90.03}, "sites": [["N", "2i", 0.1942, 0.4396, 0.3232], ["N", "2i", 0.2335, 0.6753, 0.4595], ["N", "2i", 0.2928, 0.6112, 0.6398], ["H", "2i", -0.0345, 0.944, 0.1325], ["H", "2i", 0.1214, 0.3841, 0.0166], ["H", "2i", 0.1342, 0.1851, 0.0993], ["H", "2i", 0.1497, 0.6195, 0.1373], ["H", "2i", 0.1647, 0.8204, 0.254], ["H", "2i", 0.1975, 0.9252, 0.1279], ["H", "2i", 0.1873, 0.2302, 0.2965], ["H", "2i", 0.2132, 0.0256, 0.4063], ["H", "2i", 0.2778, 1.005, 0.5944], ["H", "2i", 0.3161, 0.9503, 0.7508], ["H", "2i", 0.3192, 0.4576, 0.7179], ["H", "2i", 0.3702, 0.6172, 0.9007], ["H", "2i", 0.3664, 0.8688, 0.9177], ["Pt", "2i", 0.2454, 0.4967, 0.486], ["C", "2i", 0.1364, 0.4, 0.1023], ["C", "2i", 0.1468, 0.2898, 0.1472], ["C", "2i", 0.1526, 0.5311, 0.1692], ["C", "2i", 0.1767, 0.3132, 0.2581], ["C", "2i", 0.1804, 0.5494, 0.2794], ["C", "2i", 0.1911, 0.8099, 0.3355], ["C", "2i", 0.2006, 0.6828, 0.3568], ["C", "2i", 0.219, 0.9255, 0.4216], ["C", "2i", 0.2549, 0.9146, 0.5274], ["C", "2i", 0.2605, 0.785, 0.5447], ["C", "2i", 0.2921, 0.7484, 0.6474], ["C", "2i", 0.3204, 0.5673, 0.7295], ["C", "2i", 0.3181, 0.8425, 0.7468], ["C", "2i", 0.3481, 0.6574, 0.8306], ["C", "2i", 0.346, 0.7967, 0.8394], ["O", "2i", 0.1058, 0.9906, 0.1588], ["O", "2i", 0.3082, 0.1518, 0.9208], ["O", "2i", 0.3589, 0.3715, 0.8953], ["O", "2i", 0.3742, 0.1745, 0.7563], ["O", "2i", 0.3513, 0.7689, 0.0818], ["Cl", "2i", 0.2589, 0.2827, 0.5183], ["Cl", "2i", 0.421, 0.2328, 0.8717]], "relaxed_in": "r²SCAN+rVV10", "starting_structure": "a measured one from the Crystallography Open Database"}, "values": {"filled_shells": {"N 2p": {"electrons_per_atom": 3.3, "centre_eV": -6.55, "lower_mark_eV": -10.2, "upper_mark_eV": -3.2}, "H 1s": {"electrons_per_atom": 0.6, "centre_eV": -6.9, "lower_mark_eV": -9.7, "upper_mark_eV": -4.6}, "Pt 5d": {"electrons_per_atom": 8.4, "centre_eV": -2.96, "lower_mark_eV": -6.9, "upper_mark_eV": -1.1}, "C 2p": {"electrons_per_atom": 2.6, "centre_eV": -5.95, "lower_mark_eV": -9.6, "upper_mark_eV": -2.6}, "O 2p": {"electrons_per_atom": 4.7, "centre_eV": -4.48, "lower_mark_eV": -8.9, "upper_mark_eV": -2.3}, "Cl 3p": {"electrons_per_atom": 3.5, "centre_eV": -3.78, "lower_mark_eV": -9.2, "upper_mark_eV": -1.3}}, "shares_within_0.3_eV_of_the_valence_band_top_percent": {"Pt 5d": 77, "N 2p": 5, "Cl 3p": 3, "C 2p": 1, "the rest": 13}, "shares_within_0.3_eV_of_the_conduction_band_bottom_percent": {"C 2p": 60, "N 2p": 29, "Pt 5d": 5, "Cl 3p": 1, "the rest": 5}, "shares_of_the_highest_filled_state_percent": {"Pt 5d": 79, "N 2p": 5, "Cl 3p": 2, "C 2p": 1, "the rest": 13}, "shares_of_the_lowest_empty_state_percent": {"C 2p": 58, "N 2p": 27, "Pt 5d": 5, "Cl 3p": 2, "the rest": 9}}, "ground_state": {"method": "r²SCAN+rVV10", "program": "our DFT code", "energy_above_hull_meV_per_atom": 422, "magnetic_order": "none"}, "notes_on_the_results": {"notes": ["What a shell has below the lowest energy that is counted, as in the 2s bands of N, O and F, is left out, so its count can be short. That limit may run through a band here, so the marks and centres of N 2p may depend on it.", "The remaining notes are on the crystal's structure and ground state.", "In our tests on crystals of molecules, so narrow a gap in r²SCAN+rVV10 was typically 25 to 40% narrower than HSE06's."]}, "run_times": {"this_property": ["Our DFT code, r²SCAN+rVV10 single point with density of states (78 atoms, 36 k-points, 270-point k-mesh for the density of states): 7.9 min on 16 vCPUs (Intel Xeon)."]}}